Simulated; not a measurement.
{"film": "amorphous In–Zn oxide (In:Zn = 1:1)", "atoms_in_a_cell": {"In": 36, "Zn": 36, "O": 90}, "method": "Plane-wave PAW calculations in our DFT code, on periodic amorphous cells of about 72 metal atoms, which a learned potential quenched and r²SCAN relaxed. The other methods are single points there, and the nuclei are at rest. DD-PBE0 has 1/ε∞ of exact exchange, and HISS is a double range-separated hybrid. DD-RSH-CAM has Thomas and Fermi's range here, counting the d shells, which isn't fitted to ε(q) as the published method's is. In the gaps that share is 0.248 and that range 1.28 Å⁻¹, while for ε∞ DD-PBE0's share is 1.11 over r²SCAN's ε∞ of the cell. The structures are from the one k-point (¼, ¼, ¼), and the levels and masses from a 2×2×2 mesh that includes Γ. Permittivities are by perturbation theory, with the field on a shifted 2×2×2 mesh. The middle of the smooth cutoff is at 540 eV, or 510 in the hybrids and 570 in TASK, and the ageing's trials were at 330.", "film's_making": "The film is modelled by 7 cubic, periodic and stoichiometric cells of 162 atoms, with no surface and no hydrogen of their own. A learned potential cooled each from a melt, at 10 K/ps from 1,900 to 700 K, at no pressure. 5 more of this film's cells were dropped for beginning to crystallise. r²SCAN relaxed the cells to zero pressure, though a cube keeps a shear stress of about 1 GPa, and aged them: it put a vacancy (neutral, and +2) or a proton at each O, or a hydride beside each metal atom, relaxed, undid that and relaxed again, and kept any form that was over 0.04 eV lower with no O–O or metal–metal bond. A wider search can still find lower ones. A sputtered or ALD film isn't made so, and its structure may differ.", "definitions": "The gap is from the highest filled level to the lowest empty one. The former is a localised tail state, so it isn't a Tauc gap. An edge's zero is the electrostatic potential within 0.5 Å of the O nuclei, less the free atom's, as a mean. It depends on the PAW datasets, so only changes between films in one method mean anything. Those aren't band offsets, since the zero moves with O's neighbours, as a core level does. The mass is the mean of three at the conduction band's minimum, with no carriers. The ions' part is harmonic and at fixed strain, and one soft mode can raise it greatly, so a film's is its cells' median. A metal atom is bonded to each O within 2.65 Å for In, 2.4 for Ga and 2.5 for Zn. The number of atoms that a state is spread over is the inverse of the sum of their shares' squares. Bragg strength is the mean of the three largest |⟨exp(ik·r)⟩|², and crystal-like atoms are counted by Steinhardt's q₆, each for the more ordered of the cations and the anions. A cell that passed 0.35 or 25% was dropped.", "known_errors": "In one cell of InGaZnO₄, Γ alone gave gaps within 0.05 eV (1.1%) of this mesh's in r²SCAN, TASK, HSE06, PBE0, DD-RSH-CAM and G₀W₀, and finer meshes raised r²SCAN's ε∞ by 0.4%. G₀W₀'s gap there, at Γ, was 21% wider from HSE06 than from r²SCAN. Before any ageing, eight cells of InGaZnO₄ that were three times as large had mean gaps at Γ 11 ± 4% narrower in r²SCAN and 7 ± 2% in HSE06 than eight of this size (with standard errors). So the gap isn't converged in size, probably since a larger cell holds a deeper tail state. In r²SCAN those cells were 1.3 ± 0.8% denser, and their mean bonds 0.1 to 0.2% longer. For ten cells drawn at random across the films, r²SCAN in VASP (at 600 eV, with its own PAW datasets) gave gaps at Γ 1.2 to 2.7% narrower than our DFT code's, and pressures of 0.8 to 1.1 GPa, which our DFT code's stiffnesses turn into 0.8 to 1.2% more volume. With harder datasets, at 750 eV and Γ alone, one of them had −0.6 GPa.", "lab_check": "Against measured films, r²SCAN's densities of InGaZnO₄, In₂O₃ and Ga₂O₃ were 2.3% off and the peaks of six bond lengths 0.9% (root mean squares), within our bars of 5 and 2%. Ten measured gaps, of eight compositions from In:Ga:Zn 1:0:1 to Ga₂O₃, were compared with the nearest of ours. On average HSE06's were 21% too narrow, which misses our bar of 15%, r²SCAN's 56%, TASK's 25% and those of G₀W₀ on r²SCAN 6%, while HISS's were 8% too wide, DD-PBE0's 9% and DD-RSH-CAM's 34%. A measured gap is an extrapolated onset, which leaves out the tail states that set these. HSE06's changes with composition were off by 18% of the measured changes (0.14 eV), within our bar of 50%. With no bar set, for InGaZnO₄ and Ga₂O₃ the root of DD-PBE0's ε∞ was 3 to 5% under the refractive index at 620 to 980 nm, and that ε∞ with the ions' part was 1 and 10% over the static permittivity. The masses and edges weren't checked.", "cell": 7, "structure_in_r²SCAN": {"cube's_side_Å": 12.8149, "positions_Å": ["In 7.204 7.366 6.479", "In 9.695 10.429 0.662", "In 5.770 9.999 5.357", "In 10.431 7.138 1.546", "In 8.506 3.872 6.526", "In 9.866 3.569 2.948", "In 6.414 4.867 4.520", "In 2.315 2.034 2.139", "In 1.295 6.482 12.134", "In 12.532 10.778 11.880", "In 5.552 2.528 2.465", "In 6.539 10.027 11.379", "In 10.335 7.050 7.583", "In 2.797 4.788 4.415", "In 10.845 10.574 9.296", "In 0.528 2.570 11.135", "In 6.905 1.796 8.449", "In 0.989 8.051 9.062", "In 7.301 0.453 5.166", "In 2.978 9.770 11.409", "In 0.713 12.181 4.553", "In 9.161 9.878 5.187", "In 10.706 7.609 10.896", "In 3.510 1.896 9.304", "In 10.955 4.270 12.385", "In 8.352 0.846 1.659", "In 0.630 5.983 6.420", "In 10.634 0.266 6.750", "In 7.797 2.901 12.269", "In 8.409 5.421 9.849", "In 4.636 5.515 1.302", "In 0.747 12.195 9.054", "In 5.208 12.633 0.602", "In 9.992 2.597 9.239", "In 12.707 4.973 2.872", "In 4.468 6.633 10.714", "Zn 12.456 9.553 6.546", "Zn 4.649 7.488 3.645", "Zn 4.885 8.951 0.879", "Zn 0.160 2.194 4.348", "Zn 7.603 5.151 1.249", "Zn 5.064 2.608 6.141", "Zn 12.032 9.538 3.345", "Zn 4.922 12.497 7.277", "Zn 11.299 3.614 6.077", "Zn 10.664 0.443 11.747", "Zn 0.287 2.446 7.809", "Zn 2.488 1.065 6.550", "Zn 7.530 7.596 12.577", "Zn 7.729 0.431 10.882", "Zn 4.078 12.627 4.029", "Zn 2.035 0.197 12.139", "Zn 2.395 9.736 4.412", "Zn 10.521 12.703 3.708", "Zn 3.678 7.222 7.304", "Zn 12.606 12.313 1.610", "Zn 2.614 10.501 7.221", "Zn 11.799 1.951 1.357", "Zn 9.759 6.120 4.742", "Zn 2.587 4.637 8.122", "Zn 2.162 10.480 1.794", "Zn 5.611 4.961 8.177", "Zn 4.766 12.133 10.428", "Zn 5.575 3.850 10.877", "Zn 7.268 7.807 2.875", "Zn 1.648 7.293 2.715", "Zn 7.919 11.188 7.868", "Zn 12.372 5.087 9.569", "Zn 3.173 3.550 12.473", "Zn 5.351 9.542 8.472", "Zn 8.206 8.400 9.380", "Zn 6.951 10.928 2.654", "O 8.538 7.229 10.972", "O 2.536 11.524 3.434", "O 1.377 10.764 10.611", "O 6.668 2.239 10.625", "O 5.120 3.032 8.055", "O 2.637 7.761 10.765", "O 11.561 3.506 4.168", "O 5.595 10.727 1.302", "O 3.011 9.247 0.587", "O 5.545 7.435 1.830", "O 9.173 12.214 5.082", "O 11.690 12.177 10.416", "O 0.306 3.899 6.488", "O 10.636 5.921 9.450", "O 10.716 5.893 3.126", "O 7.519 9.738 6.514", "O 8.258 3.686 8.592", "O 6.726 5.196 6.571", "O 4.642 3.645 4.542", "O 8.024 9.510 12.710", "O 3.719 12.155 12.056", "O 11.158 11.929 0.338", "O 10.151 8.664 9.028", "O 10.792 9.678 11.565", "O 6.930 12.700 7.229", "O 8.642 11.662 2.038", "O 12.038 11.488 3.202", "O 0.895 6.149 4.312", "O 9.380 3.821 11.048", "O 5.014 0.522 9.046", "O 4.601 10.647 7.010", "O 6.392 6.968 4.475", "O 2.805 5.677 6.314", "O 1.663 1.005 10.307", "O 5.950 11.815 4.246", "O 1.741 1.166 4.824", "O 0.004 7.654 10.854", "O 11.609 3.868 1.492", "O 1.137 9.108 2.999", "O 0.651 6.390 1.321", "O 1.514 3.581 3.318", "O 6.470 1.527 0.768", "O 8.902 0.989 12.375", "O 6.425 12.092 11.588", "O 7.531 9.464 3.793", "O 7.251 1.586 3.369", "O 9.848 11.383 7.688", "O 4.132 0.874 2.318", "O 4.639 10.175 10.198", "O 6.213 4.581 2.490", "O 1.855 2.087 0.017", "O 3.857 3.488 1.480", "O 9.192 7.675 5.706", "O 6.242 5.466 9.997", "O 10.186 1.447 2.485", "O 5.428 8.007 7.322", "O 0.407 1.177 2.389", "O 1.217 10.509 5.763", "O 12.355 7.623 7.147", "O 8.890 3.720 1.085", "O 2.444 8.647 7.758", "O 10.237 5.218 6.463", "O 8.256 6.851 8.225", "O 10.767 6.322 12.556", "O 11.619 2.094 12.208", "O 12.419 0.648 7.843", "O 1.142 11.588 0.447", "O 7.092 2.325 6.208", "O 3.376 5.649 12.388", "O 3.367 6.219 2.959", "O 1.038 5.833 8.592", "O 3.722 3.374 10.693", "O 10.747 9.096 1.910", "O 11.814 0.603 5.061", "O 6.332 4.559 12.635", "O 4.142 9.051 4.508", "O 3.952 5.872 8.777", "O 10.109 2.339 7.017", "O 4.351 0.812 5.782", "O 2.272 2.690 7.862", "O 5.672 8.079 11.877", "O 8.768 0.898 9.330", "O 8.294 6.934 1.479", "O 12.726 10.185 8.407", "O 12.046 3.085 9.418", "O 11.189 9.666 5.102", "O 8.539 4.453 4.396", "O 2.464 12.381 7.836", "O 0.234 4.655 11.471", "O 7.216 10.010 9.350"], "greatest_shear_stress_from_being_held_cubic_GPa": 1.5}, "network_in_r²SCAN": {"percent_of_atoms_by_their_number_of_bonds": {"In": {"4": 3, "5": 58, "6": 36, "7": 3}, "Zn": {"4": 97, "5": 3}, "O": {"3": 23, "4": 77}}, "bonds'_quartiles_Å": {"In–O": [2.107, 2.164, 2.224], "Zn–O": [1.933, 1.977, 2.019]}, "percent_of_linked_polyhedra_that_share": {"a corner": 81, "an edge": 19, "a face": 0}, "radius_of_a_cell's_widest_void_to_the_nuclei_Å": 2.5, "Bragg_strength": 0.15, "percent_of_crystal-like_atoms": 0, "mean_Bader_charges_e": {"In": 1.92, "Zn": 1.29, "O": -1.28}}, "edge_states_in_HSE06": {"highest_filled": {"atoms_that_it_is_spread_over": 10, "percent_on": {"In": 2, "Zn": 18, "O": 80}}, "lowest_empty": {"atoms_that_it_is_spread_over": 145, "percent_on": {"In": 32, "Zn": 20, "O": 48}}}, "warnings_on_these_values": ["permittivities: soft_polar_mode"], "values": {"gap, in eV": {"r²SCAN": 0.79, "TASK": 1.62, "HSE06": 1.88, "HISS": 2.76, "DD-PBE0": 2.55, "DD-RSH-CAM": 3.41, "G₀W₀ on r²SCAN": 2.18}, "valence edge against a reference at the O atoms, in eV": {"r²SCAN": -10.09, "TASK": -10.57, "HSE06": -10.94, "HISS": -11.95, "DD-PBE0": -11.34, "DD-RSH-CAM": -12.25}, "conduction edge against a reference at the O atoms, in eV": {"r²SCAN": -9.3, "TASK": -8.95, "HSE06": -9.06, "HISS": -9.19, "DD-PBE0": -8.78, "DD-RSH-CAM": -8.84}, "electron's effective mass, in m₀": {"r²SCAN": 0.186, "TASK": 0.247, "HSE06": 0.224}, "optical permittivity ε∞": {"r²SCAN": 4.58, "DD-PBE0": 4.04}, "ions' part of the static permittivity": {"r²SCAN": 10.6}, "density, in g/cm³": {"r²SCAN": 6.25}, "mean In–O bond, in Å": {"r²SCAN": 2.182}, "mean Zn–O bond, in Å": {"r²SCAN": 1.981}, "mean number of bonds of In": {"r²SCAN": 5.39}, "mean number of bonds of Zn": {"r²SCAN": 4.03}, "mean number of bonds of O": {"r²SCAN": 3.77}}, "ageing_in_r²SCAN": {"trials": 346, "of_which_lowered_the_cell": 2, "lower_forms_taken": 2, "each_cell's_fall_in_energy_eV": [0.26], "like_trials_afterwards_at_random_sites": 24, "falls_of_over_0.04_eV_in_those": []}, "note_on_the_runs": "A run of the ageing, or of its test, holds dozens to hundreds of relaxations, of which only the longest gives the steps and atoms below. A figure in a warning there is one run's.", "run_times": ["anneals by molecular dynamics, and relaxations with a learned potential, and not DFT, 22 runs (162 atoms): 108 to 1,187 s each on one shared H100.", "r²SCAN relaxation of the atoms and the volume, in our DFT code (162 atoms): 29 s on 16 vCPUs (AMD EPYC).", "r²SCAN relaxations that age the cell, in our DFT code (163 atoms): 936 s on one H200.", "r²SCAN relaxation of the atoms and the volume, in our DFT code (162 atoms): 9 s on one H200.", "permittivities by perturbation theory, in r²SCAN and then DD-PBE0, in our DFT code (162 atoms): 169 s on one H200.", "single points in r²SCAN, TASK, HSE06, HISS, DD-PBE0, DD-RSH-CAM, with the search for lower states, in our DFT code (162 atoms): 185 s on one H200.", "G₀W₀ on r²SCAN, in our DFT code (162 atoms): 38 s on one H200.", "effective masses by perturbation theory, in r²SCAN, TASK and HSE06, in our DFT code (162 atoms): 26 s on one H200.", "r²SCAN relaxations that test the cell's ageing, in our DFT code (161 atoms): 90 s on one H200."]}